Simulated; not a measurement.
{"formula": "Fr2TlBiCl6", "space_group": "P2_1/c", "property": "Bader charges", "method": {"name": "r²SCAN+rVV10, with Bader's analysis of the density", "program": "our DFT code", "known_error": "In our tests on over 100 crystals, our DFT code's and VASP's mean charges of an element differed by 0.01 e in the median, and by about 0.3 e at most, in perchlorates, where our DFT code's match a calculation with all the electrons."}, "notes": ["A Bader charge is not an oxidation state: in a salt it's usually smaller, and in an alloy it also counts how the atoms share the space.", "Our own script averages the atoms' charges, and gives any maximum of the density on a bond between two like atoms of a non-metal or metalloid to those atoms.", "The values leave out spin–orbit coupling.", "The remaining notes are on the crystal's structure and ground state.", "Nearly all the compounds of Fr from which the hull is built are copies of like elements' compounds, so a missing competing phase is likelier than usual.", "Without spin–orbit coupling, the gap in r²SCAN+rVV10 of a compound of Pb, Bi or Po can be far wider than the real one, as it is in PbTe and Bi₂Te₃.", "With spin–orbit coupling a gap in r²SCAN+rVV10 is usually too narrow, so it needn't be nearer the real one than the gap without."], "values": {"mean_charges_e": {"Fr": 0.9, "Tl": 0.75, "Bi": 1.74, "Cl": -0.71}, "mean_basin_volumes_Å3": {"Fr": 45.6, "Tl": 29.9, "Bi": 20.0, "Cl": 35.9}}, "structure": {"cell": {"a": 7.812, "b": 8.101, "c": 13.766, "beta": 124.13}, "sites": [["Fr", "4e", 0.2355, 0.0516, 0.7508], ["Tl", "2a", 0, 0, 0], ["Bi", "2d", 0.5, 0, 0.5], ["Cl", "4e", 0.1871, 0.1872, 0.4708], ["Cl", "4e", 0.287, 0.7211, 0.4737], ["Cl", "4e", 0.3189, 0.0028, 0.265]], "relaxed_in": "r²SCAN+rVV10", "starting_structure": "a guess, made by putting other elements into another crystal's structure, with its cell estimated from like compounds, by learned potentials and a fit to DFT's volumes"}, "ground_state": {"method": "r²SCAN+rVV10", "program": "our DFT code", "energy_above_hull_meV_per_atom": 12, "magnetic_order": "none"}, "run_times": {"this_property": ["Our DFT code, r²SCAN+rVV10 single point with Bader charges (20 atoms, 60 k-points): 43 s on 16 vCPUs (Intel Xeon)."]}}